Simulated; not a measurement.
{"formula": "La10Se19", "space_group": "P4_2/n", "property": "point defect", "of": {"defect": "N on Se's site", "site": ["Se", "8g", 0.0708, 0.6145, 0.7492]}, "method": {"name": "HSE06 supercell at one k-point, with the atoms held where r²SCAN+rVV10 left them after a search in PBEsol, and corrected for its size", "program": "VASP 6.6.1, with our DFT code for the band gap and the permittivities, and pydefect 0.10.1 for the correction"}, "notes": ["Charges from +1 to −1 were calculated, in a supercell of 58 atoms whose images lie 9.5 Å apart. There, at one mean-value k-point, away from Γ, VASP relaxed twelve defect structures with PBEsol, and then, with r²SCAN+rVV10, the best at each charge that the defect held. A relaxation stops, often at its first step in the second functional, once it is predicted to gain under 4 meV more in the first or 8 meV in the second, and that gain is counted. One that runs out of steps may have up to 50 meV left. The size correction (after Kumagai and Oba) uses a static permittivity of 16 to 29 by axis. Of three sites it is on the one that is lowest at a charge of −1, by 0.47 and 1.02 eV in PBEsol. Its other charges were started only there, and on another site its levels may differ. Of the six sites that Se has, only three were calculated.", "Only the nearest neighbours are listed, so longer bonds may be left out."], "caution": "Some of these results are doubtful; see the notes after them.", "structure": {"origin_choice": 2, "cell": {"a": 9.462, "c": 17.107}, "sites": [["La", "4e", 0.75, 0.25, 0.1153], ["La", "8g", 0.043, 0.1528, 0.3795], ["La", "8g", 0.0543, 0.1482, 0.8964], ["Se", "2a", 0.25, 0.25, 0.25], ["Se", "4e", 0.75, 0.25, 0.4341], ["Se", "8g", 0.028, 0.6786, 0.2504], ["Se", "8g", 0.0486, 0.1522, 0.0736], ["Se", "8g", 0.0525, 0.1488, 0.5631], ["Se", "8g", 0.0708, 0.6145, 0.7492]], "relaxed_in": "r²SCAN+rVV10", "starting_structure": "a calculated one from the Materials Project"}, "values": {"host_band_gap_eV": 1.05}, "ground_state": {"method": "r²SCAN+rVV10", "program": "our DFT code", "energy_above_hull_meV_per_atom": 0, "magnetic_order": "none"}, "notes_on_the_results": {"notes": ["VASP then ran HSE06 on two of the defect's structures and on the perfect cell, with the atoms held. Those are the states that were stable in r²SCAN or might become so, and the hybrid hasn't tested any other charge. The valence-band top is the perfect cell's highest level, moved by r²SCAN's step from its k-point to the true top, and the gap of 1.0 eV is HSE06's by our DFT code.", "As the Fermi level rises through the gap, the defect's charge seems to go from +1 to −1. (+1/−1) isn't settled: at a charge of 0, the search for a trapped hole found only one that has at most a quarter of its orbital on any one atom, and whose depth this method can't give. Whatever that state's energy, the charges +1 and −1 cross 0.20 eV above the valence-band top and 0.85 eV below the conduction-band bottom, so the acceptor level is at least that deep. The charge of +1 may not be stable at all, since the state at a charge of 0 may lie lower.", "Counting from the valence-band top, the study from r²SCAN+rVV10's energies, in the same gap, has (+1/−1) unsettled at 0.06 eV.", "At a charge of −1, it has 2 Se at 1.92 to 2.02 Å and 1 La at 2.60 Å, where Se had 2 Se at 2.51 to 2.93 Å and 1 La at 3.05 Å, and lies 0.7 Å off the site. At a charge of +1, it has 2 Se at 1.92 to 2.01 Å, where Se had 2 Se at 2.51 to 2.93 Å and 1 La at 3.05 Å (of which 1 La is now 3.70 Å away and 1 Se is now 4.11 Å away), and lies 1.1 Å off the site, and one Se atom has moved 0.7 Å towards the defect's site.", "At a charge of −1, HSE06 leaves a force of 0.8 eV/Å, net of any in the perfect cell, on an atom, so that state might gain up to some tenths of an eV by relaxing.", "Much of the conduction-band bottom lies on La, whose 4f levels r²SCAN+rVV10 misplaces, so the defect's levels are less sure than usual.", "The remaining notes are on the crystal's structure and ground state.", "At its size, the gap in r²SCAN+rVV10 is typically 20 to 40% too narrow, by our tests, and can be under half the real one."], "on_the_method": {"known_error": "Only two deep acceptors' levels were checked, which were 0.06 and 0.13 eV deeper than measured."}}, "run_times": {"this_property": ["Our DFT code, r²SCAN single point, 2 runs (58 atoms): 16 s (8 k-points) and 30 s (36 k-points) on 16 vCPUs (AMD EPYC).", "Our DFT code, r²SCAN single point with band energies, 6 runs (58 atoms, 18 k-points): from 30 s (bands at 4 k-points) to 71 s (bands at 25 k-points) on 16 vCPUs, summing to 5.2 min.", "Our DFT code, HSE06 single point with band energies (58 atoms, 4 k-points, bands at 2 k-points): 34 min on 32 vCPUs (AMD EPYC).", "Our DFT code, r²SCAN DFPT Γ-point phonons, permittivity and Born charges with their ground state (58 atoms, 18 k-points, further k-points of its own for the field's response): 15 min on 16 vCPUs (AMD EPYC).", "pydefect, finite-size charge corrections, 26 runs: 2 to 6 s each on 4 vCPUs (AMD EPYC), summing to 93 s.", "Its runs, timed or not, include those on the perfect crystal, and the semilocal search for the defect's structures."]}}